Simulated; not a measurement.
{"formula": "Ca2Rh3CuSb4", "space_group": "P-4m2", "property": "Bader charges", "method": {"name": "r²SCAN, with Bader's analysis of the density", "program": "our DFT code", "known_error": "In our tests on over 100 crystals, our DFT code's and VASP's mean charges of an element differed by 0.01 e in the median, and by about 0.3 e at most, in perchlorates, where our DFT code's match a calculation with all the electrons."}, "notes": ["Sites are numbered by element in the order of the structure's list, and are given only where an element's atoms differ by 0.05 e or more.", "A Bader charge is not an oxidation state: in a salt it's usually smaller, and in an alloy it also counts how the atoms share the space.", "Our own script averages the atoms' charges, and gives any maximum of the density on a bond between two like atoms of a non-metal or metalloid to those atoms.", "Electrons between the atoms, as in an electride, count as an atom's unless the density has a maximum there.", "The values leave out spin–orbit coupling."], "structure": {"cell": {"a": 4.518, "c": 10.487}, "sites": [["Ca", "2g", 0, 0.5, 0.2419], ["Rh", "1a", 0, 0, 0], ["Rh", "2g", 0, 0.5, 0.6238], ["Cu", "1b", 0.5, 0.5, 0], ["Sb", "1c", 0.5, 0.5, 0.5], ["Sb", "1d", 0, 0, 0.5], ["Sb", "2g", 0, 0.5, 0.8707]], "relaxed_in": "r²SCAN", "starting_structure": "a calculated one from the Alexandria database"}, "values": {"mean_charges_e": {"Ca": 1.45, "Rh": -0.88, "Cu": -0.08, "Sb": -0.04}, "charges_of_unlike_sites_e": {"Rh1": -0.75, "Rh2": -0.94, "Sb1": 0.18, "Sb2": 0.17, "Sb3": -0.26}, "mean_basin_volumes_Å3": {"Ca": 14.7, "Rh": 22.7, "Cu": 16.2, "Sb": 25.1}}, "ground_state": {"method": "r²SCAN", "program": "our DFT code", "energy_above_hull_meV_per_atom": 89, "magnetic_order": "none"}, "run_times": {"this_property": ["Our DFT code, r²SCAN single point with Bader charges (10 atoms, 432 k-points): 75 s on 4 vCPUs (Intel Xeon)."]}}